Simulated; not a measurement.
{"formula": "Na3Tl2TaSe6", "space_group": "C2/m", "property": "Bader charges", "method": {"name": "r²SCAN+rVV10, with Bader's analysis of the density", "program": "our DFT code", "known_error": "In our tests on over 100 crystals, our DFT code's and VASP's mean charges of an element differed by 0.01 e in the median, and by about 0.3 e at most, in perchlorates, where our DFT code's match a calculation with all the electrons."}, "notes": ["Sites are numbered by element in the order of the structure's list, and are given only where an element's atoms differ by 0.05 e or more.", "A Bader charge is not an oxidation state: in a salt it's usually smaller, and in an alloy it also counts how the atoms share the space.", "Our own script averages the atoms' charges, and gives any maximum of the density on a bond between two like atoms of a non-metal or metalloid to those atoms.", "Electrons between the atoms, as in an electride, count as an atom's unless the density has a maximum there.", "The values leave out spin–orbit coupling."], "structure": {"cell": {"a": 7.154, "b": 12.354, "c": 7.101, "beta": 110.05}, "sites": [["Na", "2a", 0, 0, 0], ["Na", "4g", 0, 0.3215, 0], ["Tl", "4h", 0, 0.1645, 0.5], ["Ta", "2d", 0, 0.5, 0.5], ["Se", "4i", 0.284, 0, 0.7267], ["Se", "8j", 0.2235, 0.3514, 0.7275]], "relaxed_in": "r²SCAN+rVV10", "starting_structure": "a calculated one from the Alexandria database"}, "values": {"mean_charges_e": {"Na": 0.86, "Tl": 0.69, "Ta": 1.96, "Se": -0.99}, "charges_of_unlike_sites_e": {"Se1": -0.95, "Se2": -1.0}, "mean_basin_volumes_Å3": {"Na": 9.7, "Tl": 23.9, "Ta": 13.7, "Se": 34.0}}, "ground_state": {"method": "r²SCAN+rVV10", "program": "our DFT code", "energy_above_hull_meV_per_atom": 23, "magnetic_order": "none"}, "run_times": {"this_property": ["Our DFT code, r²SCAN+rVV10 single point with Bader charges (12 atoms, 288 k-points): 26 s on 16 vCPUs (AMD EPYC)."]}}